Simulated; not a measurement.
{"formula": "ZrRhGa4", "space_group": "Cmcm", "property": "plasma frequency and Fermi velocity", "method": {"name": "r²SCAN", "program": "The DFT code and BoltzTraP2 26.3.1", "known_error": "In our tests on 28 metals, its plasma frequencies missed the measured ones by 13% in the median and were mostly too high, most of all in the magnets Fe and FeSn, at 1.7 and 2.6 times the measured."}, "notes": ["BoltzTraP2 interpolated the bands from 1224 irreducible k-points. The sums over the Fermi surface are at 300 K, without spin–orbit coupling. The plasma frequency is Drude's, unscreened. All electrons are taken to have one mean free path λ, which isn't calculated. Correlations that make electrons heavier are left out."], "structure": {"cell": {"a": 4.075, "b": 15.087, "c": 6.496}, "sites": [["Zr", "4c", 0, 0.3801, 0.25], ["Rh", "4c", 0, 0.7205, 0.25], ["Ga", "4a", 0, 0, 0], ["Ga", "4c", 0, 0.5607, 0.25], ["Ga", "8f", 0, 0.1776, 0.0449]], "relaxed_in": "r²SCAN", "starting_structure": "a calculated one from the Alexandria database"}, "values": {"plasma_frequency_eV": 3.98, "rms_fermi_velocity_1e5_m_per_s": 5.45, "resistivity_times_mean_free_path_1e-16_ohm_m2": 18.2, "lowest_plasma_frequency_eV": 2.76, "highest_plasma_frequency_eV": 4.63, "resistivity_times_mean_free_path_along_best_axis_1e-16_ohm_m2": 14.3, "resistivity_times_mean_free_path_along_worst_axis_1e-16_ohm_m2": 32.2}, "ground_state": {"method": "r²SCAN", "program": "dft", "energy_above_hull_meV_per_atom": 107, "magnetic_order": "none"}, "notes_on_the_results": {"notes": ["The plasma frequency is 4.63 eV along a, 4.29 along c and 2.76 along b, with a root mean square of 3.98. On their own k-mesh, these sums have 0.34 states per eV and atom at the Fermi level.", "The resistivity times λ is 14.3 × 10⁻¹⁶ Ω m² along a, 15.7 along c and 32.2 along b, with a harmonic mean of 18.2."]}, "run_times": {"this_property": ["r²SCAN single point with band energies, 7 runs (12 atoms, 240 k-points): from 12 s (bands at 320 k-points) to 34 s (bands at 1,224 k-points) on 16 vCPUs, summing to 2.2 min.", "BoltzTraP2, band interpolation and Boltzmann transport, 4 runs (12 atoms, 6 bands): from 5 s (80 irreducible k-points) to 12 s (1,224 irreducible k-points) on 4 vCPUs (AMD EPYC), summing to 30 s.", "Together these used 37 vCPU-minutes."]}}